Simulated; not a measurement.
{"material": "amorphous SiO₂/largely crystalline HfO₂ with an oxide layer of 75% In and 25% Lu", "family": "dipole layers between amorphous silica and largely crystalline hafnia", "design": {"dopant": "In", "codopant": "Lu", "share": 25}, "added_cations_1e14_per_cm2": {"In": 5.44, "Lu": 1.81}, "method": "Learned potentials made this structure. NEP89 quenched the two films, and PET-MAD relaxed them, and then, with every mass set to 25 u, melted the middle of the stack at 5000 K, held it at 3200 K for 4.5 ps, cooled it to 1400 K in 9 ps and then to 100 K, and relaxed it. r²SCAN at 500 eV (PAW, Γ point, dipole correction) then relaxed it for up to 12 steps, towards 0.12 eV/Å. Atoms tagged 0 stayed where the potentials put them, and those tagged 2 moved as one body. The undoped stacks' and crystalline oxides' values were calculated beforehand in the DFT code, with the same PAW files. A threshold shift is the vacuum step of a blank, which is the same stack with a layer of HfO₂, less this stack's.", "check_against_measurements": "This method missed its check: for six elements, differences between mean shifts were 0.32 V off, where 0.25 was allowed and predicting no change gives 0.44. That supports a large change's direction, and not its size. The other quantities are unchecked. No measured shift was compared for In. No measured shift was compared for Lu.", "limits": "There is no silicon channel, gate metal or fixed charge, and the layer was put at the interface by hand. The potentials have no explicit long-range electrostatics. PET-MAD's energies favour large dipoles more than r²SCAN's do, so it probably exaggerates differences between layers. The slab's free faces can set its gap. The melt's height is fixed by an assumed volume for each oxide, which the added thickness mostly repeats.", "note": "This is one small glass. Its step scatters from glass to glass by 0.6 to 1.2 V, depending on the layer, so only the mean of many is a prediction. A state's shares are as the DFT code divides it among the atoms, and another division would give other shares.", "zero_of_the_shifts": "The blank only adds HfO₂ to HfO₂, which should shift nothing, yet its vacuum step lies 0.26 ± 0.05 V from that of the stack with no layer, for an unknown cause. So the zero of these shifts is unsure by about that much, and those from the blank were mostly more negative than the measured ones. This layer's mean shift is negative from the blank and positive from the stack with no layer, so the calculation doesn't show which way it moves a threshold.", "threshold_shift_of_all_cells_V": {"mean": -0.205, "standard_error": 0.072, "cells": 127, "mean_from_the_stack_with_no_layer": 0.057}, "r2SCAN": {"vacuum_step_hafnia_less_silica_eV": -1.744, "slab_gap_eV": 2.537, "highest_filled_state_shares": {"O": 0.94, "Si": 0.03, "Hf": 0.0, "In": 0.0, "Lu": 0.03}, "lowest_empty_state_shares": {"O": 0.56, "Si": 0.04, "Hf": 0.07, "In": 0.32, "Lu": 0.01}, "threshold_shift_V": 0.717, "largest_force_left_eV_per_angstrom": 0.18, "dopants": {"In": {"effective_coordination_number": 4.43, "oxygen_bond_angstrom": 2.126, "share_of_its_oxygens_on_Si": 0.61, "share_of_its_oxygens_on_Hf": 0.48}, "Lu": {"effective_coordination_number": 4.81, "oxygen_bond_angstrom": 2.172, "share_of_its_oxygens_on_Si": 0.7, "share_of_its_oxygens_on_Hf": 0.3}}, "Si_O_Si_bridges": 40, "oxygens_on_one_Si": 16, "O_O_bonds": 0}, "structure_from_the_learned_potentials": {"cell_angstrom": [10.5, 10.5, 29.0], "elements": "O Si O Si O O O O O O Si O Si O O O O Si O Si O O O Si O O Si O O O O Si Si Si O O Si O Si O O O O O O O Si Si Si O Si O Si Si O Si O O O O Si O Si Si O O O O O O Si O O Hf O O O O O O O Hf O O Hf O O Hf Hf Hf Hf O O O O O Hf O O O O O Hf O Hf Hf Hf O Hf O Hf Hf O O O Hf O Hf Hf O O O O Hf O O O O O O Hf O O Hf O O Hf O O Hf Hf O O O In In O O O O O In Lu In In In O O O O O O Lu O", "tags": "10001100010110110101101110011001111100011100111000100111100001000000010011211212221112221112221121211221212112211211211221221222211222112112221111111111111111111111", "positions_angstrom": [[0.773, 3.19, 10.379], [8.499, 0.38, 6.503], [6.005, 5.307, 8.095], [9.253, 5.872, 7.038], [4.418, 2.085, 15.155], [7.102, 3.764, 9.865], [2.183, 1.842, 8.284], [8.112, 10.235, 7.946], [0.698, 2.908, 6.363], [6.386, 8.935, 9.408], [9.8, 2.844, 7.21], [5.117, 6.788, 10.231], [0.996, 1.893, 9.405], [5.594, 0.103, 7.476], [9.743, 5.289, 10.409], [0.063, 1.212, 12.547], [1.512, 9.627, 7.952], [1.7, 4.376, 13.748], [10.091, 1.973, 8.547], [6.36, 7.748, 10.524], [4.466, 4.015, 9.969], [7.318, 10.379, 5.491], [6.54, 0.874, 9.956], [5.437, 9.108, 13.167], [6.49, 9.279, 14.401], [7.854, 5.862, 6.206], [1.434, 7.113, 6.189], [1.319, 9.229, 12.092], [2.624, 8.337, 9.932], [1.994, 0.681, 5.923], [9.397, 4.352, 7.576], [9.298, 6.771, 9.912], [1.302, 0.397, 11.995], [10.216, 4.027, 11.27], [8.935, 9.114, 16.39], [9.418, 3.823, 16.575], [5.011, 2.874, 6.288], [5.503, 6.865, 5.988], [4.252, 7.87, 5.996], [7.921, 0.381, 12.28], [2.199, 6.802, 11.973], [1.367, 0.666, 10.386], [9.069, 6.907, 8.301], [4.816, 9.271, 5.28], [7.872, 7.097, 10.556], [4.024, 8.521, 13.673], [6.543, 0.777, 11.595], [2.5, 8.381, 8.344], [2.096, 2.129, 6.679], [8.59, 2.023, 6.48], [1.51, 7.98, 11.055], [5.71, 4.23, 5.707], [5.738, 3.947, 8.971], [7.123, 3.735, 11.464], [6.346, 2.382, 12.062], [10.325, 9.617, 15.593], [10.174, 0.721, 15.192], [1.685, 7.072, 7.808], [0.053, 6.23, 6.07], [9.991, 10.393, 6.197], [1.025, 9.971, 6.422], [6.19, 8.182, 12.077], [6.66, 10.376, 8.658], [6.28, 5.552, 6.494], [3.852, 8.416, 7.462], [5.303, 1.534, 5.406], [3.381, 3.003, 6.254], [5.571, 2.79, 7.832], [1.128, 8.597, 5.594], [0.522, 4.314, 12.634], [5.718, 0.02, 5.853], [2.946, 6.941, 5.503], [8.177, 7.646, 18.834], [4.276, 2.98, 16.973], [6.501, 9.354, 21.9], [6.207, 5.557, 17.746], [5.533, 8.052, 19.731], [6.499, 4.108, 21.902], [5.207, 4.618, 15.688], [8.252, 3.782, 23.713], [8.251, 9.033, 23.713], [4.749, 5.222, 22.195], [3.078, 9.666, 18.385], [1.166, 5.413, 20.04], [9.966, 6.579, 19.54], [10.0, 9.356, 21.897], [1.258, 1.339, 23.66], [8.25, 10.471, 22.187], [7.305, 4.163, 16.454], [3.003, 4.856, 19.343], [5.099, 9.299, 18.425], [10.003, 1.381, 21.706], [4.752, 1.339, 23.66], [2.997, 4.109, 21.902], [0.132, 8.492, 19.133], [3.171, 4.634, 17.291], [4.751, 10.47, 22.188], [9.738, 0.853, 17.971], [1.248, 3.78, 23.72], [2.781, 7.431, 16.048], [1.47, 3.156, 14.841], [6.5, 6.632, 21.71], [3.0, 7.886, 23.292], [8.351, 0.174, 20.085], [3.0, 2.633, 23.287], [6.555, 6.366, 19.556], [10.0, 2.635, 23.288], [3.25, 4.416, 13.15], [4.328, 6.312, 16.759], [1.246, 9.033, 23.714], [1.25, 5.22, 22.195], [9.991, 1.834, 19.717], [8.11, 6.061, 15.718], [3.003, 1.386, 21.7], [5.498, 8.014, 16.837], [1.792, 8.123, 17.786], [4.746, 3.78, 23.716], [8.898, 9.518, 18.476], [2.741, 1.097, 19.25], [10.003, 4.105, 21.901], [8.243, 1.343, 23.657], [6.845, 10.335, 18.131], [1.256, 6.592, 23.664], [1.249, 10.472, 22.187], [1.033, 9.576, 16.662], [3.005, 6.636, 21.708], [2.999, 9.36, 21.905], [10.0, 6.631, 21.71], [8.252, 6.591, 23.666], [1.125, 0.396, 20.107], [6.734, 1.469, 19.417], [6.498, 1.382, 21.701], [4.751, 9.029, 23.713], [6.501, 7.883, 23.292], [1.296, 5.746, 14.58], [8.338, 5.454, 20.066], [10.0, 7.888, 23.289], [3.308, 6.8, 18.477], [4.802, 0.478, 19.778], [6.498, 2.634, 23.285], [8.252, 5.221, 22.193], [4.75, 6.589, 23.67], [7.317, 3.124, 14.767], [4.816, 5.239, 20.094], [7.282, 7.98, 15.684], [4.065, 5.503, 11.354], [6.255, 4.822, 12.29], [2.535, 1.596, 16.945], [0.18, 8.477, 14.506], [1.058, 2.727, 18.852], [2.608, 0.804, 12.874], [2.126, 7.779, 13.999], [8.87, 1.666, 13.536], [10.178, 5.702, 15.882], [0.38, 2.26, 16.778], [2.556, 1.311, 14.782], [0.056, 7.689, 10.401], [3.741, 2.882, 19.025], [0.369, 6.487, 17.639], [8.224, 2.734, 19.568], [5.302, 0.044, 12.344], [6.204, 2.688, 17.63], [5.357, 3.476, 13.83], [8.74, 3.421, 11.869]]}, "structure_after_r2SCAN": {"cell_angstrom": [10.5, 10.5, 29.0], "elements": "O Si O Si O O O O O O Si O Si O O O O Si O Si O O O Si O O Si O O O O Si Si Si O O Si O Si O O O O O O O Si Si Si O Si O Si Si O Si O O O O Si O Si Si O O O O O O Si O O Hf O O O O O O O Hf O O Hf O O Hf Hf Hf Hf O O O O O Hf O O O O O Hf O Hf Hf Hf O Hf O Hf Hf O O O Hf O Hf Hf O O O O Hf O O O O O O Hf O O Hf O O Hf O O Hf Hf O O O In In O O O O O In Lu In In In O O O O O O Lu O", "tags": "10001100010110110101101110011001111100011100111000100111100001000000010011211212221112221112221121211221212112211211211221221222211222112112221111111111111111111111", "positions_angstrom": [[0.834, 3.268, 10.308], [8.499, 0.38, 6.503], [6.005, 5.307, 8.095], [9.253, 5.872, 7.038], [4.492, 2.265, 15.128], [7.135, 3.788, 9.816], [2.183, 1.842, 8.284], [8.112, 10.235, 7.946], [0.698, 2.908, 6.363], [6.449, 8.992, 9.492], [9.8, 2.844, 7.21], [5.163, 6.912, 10.331], [1.014, 1.915, 9.406], [5.594, 0.103, 7.476], [9.93, 5.41, 10.423], [0.058, 1.421, 12.328], [1.512, 9.627, 7.952], [1.824, 4.448, 13.729], [10.091, 1.973, 8.547], [6.462, 7.801, 10.598], [4.483, 4.047, 9.977], [7.318, 10.379, 5.491], [6.512, 1.001, 9.827], [5.554, 9.308, 13.063], [6.55, 9.742, 14.29], [7.854, 5.862, 6.206], [1.434, 7.113, 6.189], [1.331, 9.32, 12.112], [2.649, 8.408, 9.926], [1.994, 0.681, 5.923], [9.397, 4.352, 7.576], [9.363, 6.834, 9.901], [1.328, 0.521, 12.021], [10.331, 4.101, 11.254], [9.217, 9.296, 16.316], [9.558, 4.422, 16.334], [5.011, 2.874, 6.288], [5.503, 6.865, 5.988], [4.252, 7.87, 5.996], [7.976, 0.37, 12.031], [2.201, 6.888, 11.908], [1.504, 0.738, 10.408], [9.069, 6.907, 8.301], [4.816, 9.271, 5.28], [7.933, 7.082, 10.573], [4.2, 8.609, 13.56], [6.593, 0.864, 11.439], [2.5, 8.381, 8.344], [2.096, 2.129, 6.679], [8.59, 2.023, 6.48], [1.507, 8.093, 11.026], [5.71, 4.23, 5.707], [5.738, 3.947, 8.971], [7.22, 3.831, 11.406], [6.51, 2.442, 12.036], [10.492, 9.751, 15.333], [10.063, 0.669, 14.77], [1.685, 7.072, 7.808], [0.053, 6.23, 6.07], [9.991, 10.393, 6.197], [1.025, 9.971, 6.422], [6.415, 8.295, 12.144], [6.66, 10.376, 8.658], [6.28, 5.552, 6.494], [3.852, 8.416, 7.462], [5.303, 1.534, 5.406], [3.381, 3.003, 6.254], [5.571, 2.79, 7.832], [1.128, 8.597, 5.594], [0.633, 4.337, 12.637], [5.718, 0.02, 5.853], [2.946, 6.941, 5.503], [8.486, 8.186, 18.764], [4.48, 3.339, 16.872], [6.836, 9.906, 21.684], [6.479, 6.018, 17.525], [5.827, 8.505, 19.488], [6.833, 4.659, 21.685], [5.39, 4.915, 15.501], [8.586, 4.333, 23.496], [8.586, 9.584, 23.497], [5.084, 5.773, 21.979], [3.398, 10.046, 18.152], [1.494, 5.993, 19.861], [10.278, 7.087, 19.315], [10.334, 9.907, 21.681], [1.592, 1.891, 23.444], [8.584, 11.022, 21.971], [7.502, 4.566, 16.206], [3.288, 5.326, 19.193], [5.431, 9.739, 18.18], [10.338, 1.932, 21.49], [5.086, 1.891, 23.443], [3.332, 4.66, 21.686], [0.482, 9.017, 18.832], [3.444, 5.034, 17.158], [5.086, 11.021, 21.972], [10.118, 1.349, 17.685], [1.583, 4.331, 23.504], [3.016, 7.73, 15.838], [1.646, 3.229, 14.86], [6.835, 7.183, 21.494], [3.334, 8.437, 23.076], [8.698, 0.702, 19.864], [3.334, 3.184, 23.071], [6.872, 6.834, 19.34], [10.335, 3.186, 23.072], [3.354, 4.471, 13.09], [4.599, 6.658, 16.548], [1.58, 9.584, 23.498], [1.585, 5.772, 21.978], [10.3, 2.361, 19.487], [8.206, 6.48, 15.395], [3.337, 1.937, 21.484], [5.708, 8.427, 16.634], [2.118, 8.533, 17.521], [5.08, 4.331, 23.5], [9.218, 10.014, 18.283], [3.159, 1.477, 19.115], [10.338, 4.656, 21.685], [8.578, 1.894, 23.441], [7.171, 10.8, 17.916], [1.591, 7.144, 23.448], [1.583, 11.023, 21.97], [1.45, 9.997, 16.089], [3.339, 7.187, 21.491], [3.333, 9.911, 21.689], [10.334, 7.183, 21.494], [8.586, 7.143, 23.449], [1.444, 0.962, 19.874], [7.043, 1.952, 19.197], [6.833, 1.934, 21.485], [5.086, 9.581, 23.497], [6.836, 8.435, 23.076], [1.52, 5.847, 14.517], [8.669, 5.943, 19.846], [10.335, 8.439, 23.073], [3.556, 7.233, 18.252], [5.141, 0.89, 19.61], [6.833, 3.186, 23.069], [8.587, 5.773, 21.976], [5.085, 7.14, 23.453], [7.45, 3.337, 14.652], [5.132, 5.742, 19.884], [7.454, 8.391, 15.444], [4.108, 5.555, 11.324], [6.319, 4.902, 12.204], [2.869, 1.949, 17.081], [0.262, 8.325, 14.537], [1.142, 3.526, 18.637], [2.522, 0.847, 13.068], [2.3, 7.878, 13.836], [8.827, 1.697, 13.36], [10.301, 6.376, 15.595], [0.565, 3.022, 16.68], [2.663, 1.231, 15.026], [0.056, 7.85, 10.356], [3.993, 3.335, 18.948], [0.615, 6.952, 17.413], [8.516, 3.217, 19.294], [5.313, 0.148, 12.135], [6.42, 3.105, 17.488], [5.459, 3.573, 13.755], [8.825, 3.561, 11.799]]}, "run_times": ["melt and quench of 2 cells with the learned potential PET-MAD, 64 runs (164 atoms): 2,206 to 5,253 s each on 4 vCPUs (AMD EPYC, Intel Xeon).", "r²SCAN relaxation, 128 runs (164 atoms): 121 to 874 s each on 16 vCPUs (AMD EPYC, Intel Xeon).", "HSE06 single point, 4 runs (164 atoms): 380 to 559 s each on 16 vCPUs (AMD EPYC)."]}